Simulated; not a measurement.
{"subject": "A step of wet etching: the Ge–Se bond of GeH₂(OH)–SeGeH₃, attacked in water by HBr, with 3 further water molecules", "context": "The cluster is a free molecule that stands for one site of GeSe, with no lattice to hold it. The etchant is met in hydrobromic acid. Clusters and etchants are crossed systematically, so this needn't be a workable etch, and one step's rate isn't a film's etch rate.", "cluster_smiles": "[OH][GeH2:1][Se:2][GeH3]", "etchant_smiles": "[BrH:3]", "numbered_atoms": "1 is the centre, 2 leaves it, and 3 or an atom like it attacks. Protons on N, O, S and halogens are free to move, so the names are of the starting forms.", "total_charge": 0, "method": {"search": "A learned potential (OrbMol-v2), with a correction for the solvent that we fitted to DFT, searched at random for the complexes, intermediates and saddles, with protons passing directly or by way of the other molecules. It kept only paths on which the named etchant breaks the named bond, though a water may bind the centre too, and which leave the cluster's other bonds whole. So an attack by another of the molecules, on another bond or on a capping group may be faster. Most of that search ran on a quicker network that we taught to copy the potential, which then refined the lowest. All structures are closed shells, so no path by way of radicals, or of the solid's own electrons and holes, was searched.", "structures_and_vibrations": "B3LYP-D4 in PySCF, in a C-PCM continuum of water with SMD's radii (but at least 2 Å for metals), then converged the lowest candidates, followed each saddle downhill to both its ends by relaxations in short steps, and gave the vibrations, by differences of its forces. Its basis is def2-SVP on H to F, and def2-TZVP on heavier atoms without the main groups' f functions, with diffuse functions on N, chalcogens and halogens. Every structure, vibration and energy here is from DFT or beyond. ", "energies": "Final energies are single points by PySCF, in the def2-TZVPD basis with density fitting, in SMD's continuum of water at 25 °C, with SMD18's radii for Br and I and at least 2 Å for each metal. Elements past Kr have def2's scalar-relativistic core potentials, and there is no other relativity, no spin–orbit coupling and no counterpoise correction. The second continuum is C-PCM, with 1.2 times the van der Waals radii (1.32 Å for H, and at least 2.4 Å for metals) and no surface tensions. The values in a vacuum are on the same structures. There most ions with two or more negative charges don't bind their last electrons, which only the basis holds in. CCSD(T) is a composite estimate of its basis limit in a vacuum, with ωB97M-V's solvation energy added: Hartree–Fock in quadruple zeta, MP2's correlation extrapolated from triple and quadruple zeta (both by PySCF), and Psi4's DLPNO-CCSD(T) less its local MP2 in triple zeta, with its normal cut-offs, but for a tight one on pairs and looser ones on triples. The bases are jun-cc-pV(n+d)Z for H, B to F and Al to Cl, cc-pwCVnZ for the d block, and aug-cc-pwCVnZ less its highest diffuse shell for the heavier p block, with core potentials from Cu on. The d block's outer cores and the heavier p block's d shells are correlated, and other cores are frozen. On 14 small reactions of ours, the local approximation was 0.014 eV (0.6% of their mean size) from canonical CCSD(T) on average, and at most 0.04 eV (3%), and bound every complex a little too weakly.", "charges_and_bond_orders": "Charges, Wiberg's bond orders (both in intrinsic atomic orbitals) and frontier levels are ωB97M-V's in SMD. Atoms are numbered by their lines in that point's own structure, and angles are in degrees.", "free_energies": "A free energy adds to each method's energy the zero-point and thermal terms of a rigid rotor and harmonic oscillator, with Grimme's free-rotor entropy for soft modes, at 1 mol/L. Each state is the lowest arrangement that was found for it, with no symmetry number or entropy of conformers, so values are for one bond. Changes of conformer and of hydrogen bonds, the moves of protons away from an intermediate's centre or within the reactants' and products' complexes, and a metal's uptake of water are all taken to be fast.", "barriers_and_rates": "The barrier is the largest rise in free energy along the path, from the separate reactants, their complex, or any intermediate that is reached before that rise's top. B3LYP-D4, with estimated thermal terms, judges which minima off the path are so reached. But where such a minimum seemed deep enough to raise the barrier, and its way in lay within about 30 kJ/mol of that top, ωB97M-V at 25 °C settles it for all methods. Every method's barrier is along the path that is lowest by ωB97M-V, which needn't be its own lowest. Rates are Eyring's, with no tunnelling or recrossing. The continuum is that of pure water at 25 °C at every temperature, which is a rough stand-in for a hot or concentrated bath, and its own entropy is counted in the energy. Bringing molecules together costs a gas's entropy here, so a barrier from the separate reactants probably grows too fast with temperature, by roughly 15 kJ/mol in 100 K, and these rates give no reliable activation energy."}, "known_errors": "These calculations missed their check against measurements, in every method. On 31 measured rates of molecules in water, ωB97M-V's barriers are 13 kJ/mol (17%) off on average, which is over a hundredfold in rate. It orders 49 of 53 clearly different pairs of molecules' rates rightly, but its differences are about as far off as the measured ones are large. Against 19 etch rates of Si, Ge and their compounds, each taken as one site's barrier, it's 27 kJ/mol (30%) off, and orders only 16 of 21 clear pairs rightly, so it doesn't predict selectivities. Its 22 activation energies are 30 kJ/mol (51%) too low on average. No molecule tested an oxidation, fluoride's attack on Si, or any bond of Si or Ge but Si–O, and nothing tested HfO₂, ZrO₂, a low-k film or any III–V compound but AlN. In our own tests, three new searches in place of the one, with an earlier and less thorough way of following them up, moved 102 barriers by 4 kJ/mol (6%) on average, 13 of them by over 10, and by at most 26. Converging and vibrating the structures again in a triple-zeta basis on every atom moved 21 smaller cases' barriers by 1.2 kJ/mol (1.4%) on average, and by at most 4. The forces leave out the grid's response. Adding it, on a finer grid, moved 34 structures' free energies by 0.3 kJ/mol on average (0.4% of a typical barrier), and by at most 3.", "separate_reactants": {"about": "The zero of every level is the cluster alone at 1 mol/L, and the etchant together with its waters at 1 mol/L, each in the continuum. That leaves out the coming together of Br⁻ and H₃O⁺ from a dilute bath, whose free energy is +25 kJ/mol by ωB97M-V at 1 mol/L, from three waters round each.", "cluster": {"centre": "Ge2", "centre's_charge": 0.85, "centre's_neighbours": [{"atoms": "Ge2–Se3", "group": "Se(Ge), which leaves", "length_ang": 2.374, "bond_order": 0.98, "charge": -0.39}, {"atoms": "Ge2–O1", "group": "OH", "length_ang": 1.82, "bond_order": 0.74, "charge": -0.89, "hydrogen_bonds_accepted": 0, "angle_from_the_leaving_atom": 110}, {"atoms": "Ge2–H6", "group": "H", "length_ang": 1.532, "bond_order": 0.93, "charge": -0.09, "angle_from_the_leaving_atom": 112}, {"atoms": "Ge2–H7", "group": "H", "length_ang": 1.536, "bond_order": 0.92, "charge": -0.09, "angle_from_the_leaving_atom": 107}], "highest_filled_eV": -8.962, "lowest_empty_eV": 0.893}, "etchant_with_its_waters": {"molecules": "Br⁻ + H₃O⁺ + 2 H₂O", "highest_filled_eV": -9.061}}, "mechanism": "direct: no adduct of the new group was found to lie on the path", "lowest_path_found": [{"point": "the reactants' complex", "molecules": "Ge₂SeH₆O + Br⁻ + H₃O⁺ + 2 H₂O", "free_energy_at_25_C_kJ_per_mol": {"ωB97M-V": 10.8, "PBE0-D3(BJ)": 5.5, "r²SCAN-D4": 9.5, "LC-ωPBE-D3(BJ)": 8.9, "ωB97M-V in C-PCM": 10.9}, "energy_without_thermal_terms_by_ωB97M-V_kJ_per_mol": -46.2, "centre": "Ge2", "centre's_charge": 0.84, "centre's_neighbours": [{"atoms": "Ge2–Se3", "group": "Se(Ge), which leaves", "length_ang": 2.376, "bond_order": 0.97, "charge": -0.35}, {"atoms": "Ge2–O1", "group": "OH", "length_ang": 1.829, "bond_order": 0.71, "charge": -0.82, "hydrogen_bonds_accepted": 1, "angle_from_the_leaving_atom": 110}, {"atoms": "Ge2–H10", "group": "H", "length_ang": 1.531, "bond_order": 0.94, "charge": -0.07, "angle_from_the_leaving_atom": 107}, {"atoms": "Ge2–H11", "group": "H", "length_ang": 1.533, "bond_order": 0.92, "charge": -0.09, "angle_from_the_leaving_atom": 111}]}, {"point": "saddle 1", "what": "Between the two ends of its descents, Ge2–Br5 forms and Ge2–Se3 breaks.", "unstable_mode_per_cm": "26i", "that_mode_mostly_changes": ["Ge2–Se3"], "free_energy_at_25_C_kJ_per_mol": {"ωB97M-V": 67.2, "PBE0-D3(BJ)": 63.8, "r²SCAN-D4": 66.8, "LC-ωPBE-D3(BJ)": 66.7, "ωB97M-V in C-PCM": 77.9}, "energy_without_thermal_terms_by_ωB97M-V_kJ_per_mol": 8.1, "centre": "Ge2", "centre's_charge": 0.91, "centre's_neighbours": [{"atoms": "Ge2–Se3", "group": "Se(Ge), which leaves", "length_ang": 3.38, "bond_order": 0.14, "charge": -0.83}, {"atoms": "Ge2–O1", "group": "OH", "length_ang": 1.829, "bond_order": 0.7, "charge": -0.82, "hydrogen_bonds_accepted": 1, "angle_from_the_leaving_atom": 72}, {"atoms": "Ge2–Br5", "group": "Br", "length_ang": 2.388, "bond_order": 0.83, "charge": -0.36, "hydrogen_bonds_accepted": 0, "angle_from_the_leaving_atom": 170}, {"atoms": "Ge2–H10", "group": "H", "length_ang": 1.523, "bond_order": 0.91, "charge": -0.08, "angle_from_the_leaving_atom": 78}, {"atoms": "Ge2–H11", "group": "H", "length_ang": 1.523, "bond_order": 0.92, "charge": -0.06, "angle_from_the_leaving_atom": 81}]}, {"point": "the products' complex", "molecules": "GeH₃OBr + GeSeH₄ + 3 H₂O", "free_energy_at_25_C_kJ_per_mol": {"ωB97M-V": 40.0, "PBE0-D3(BJ)": 47.1, "r²SCAN-D4": 48.0, "LC-ωPBE-D3(BJ)": 39.8, "ωB97M-V in C-PCM": 43.4}, "energy_without_thermal_terms_by_ωB97M-V_kJ_per_mol": -5.0, "centre": "Ge2", "centre's_charge": 0.95, "centre's_neighbours": [{"atoms": "Ge2–Se3", "group": "SeH(Ge), which leaves", "length_ang": 4.567, "bond_order": 0, "charge": -0.24}, {"atoms": "Ge2–O1", "group": "OH", "length_ang": 1.79, "bond_order": 0.79, "charge": -0.85, "hydrogen_bonds_accepted": 1}, {"atoms": "Ge2–Br5", "group": "Br", "length_ang": 2.374, "bond_order": 0.85, "charge": -0.34, "hydrogen_bonds_accepted": 0}, {"atoms": "Ge2–H10", "group": "H", "length_ang": 1.526, "bond_order": 0.93, "charge": -0.07}, {"atoms": "Ge2–H11", "group": "H", "length_ang": 1.528, "bond_order": 0.92, "charge": -0.08}]}], "barrier": {"at_25_C_kJ_per_mol": {"ωB97M-V": 67.2, "PBE0-D3(BJ)": 63.8, "r²SCAN-D4": 66.8, "LC-ωPBE-D3(BJ)": 66.7, "ωB97M-V in C-PCM": 77.9}, "range_over_the_methods_kJ_per_mol": 14.1, "that_range_as_percent_of_ωB97M-V's_barrier": 21, "by_ωB97M-V_it_runs": "from the separate reactants to saddle 1", "its_parts_by_ωB97M-V_kJ_per_mol": {"energy_in_a_vacuum": -42.1, "the_continuum": 50.2, "zero_point_energy": 6.1, "thermal_enthalpy": 1.8, "minus_T_times_entropy": 51.1}, "the_same_rise_by_the_structures'_B3LYP-D4_kJ_per_mol": 74.2}, "rates": [{"celsius": 25, "barrier_by_ωB97M-V_kJ_per_mol": 67.2, "log10_of_the_rate_per_second_with_1_mol_per_L_of_etchant_with_its_parts_together": {"ωB97M-V": 1.0, "PBE0-D3(BJ)": 1.6, "r²SCAN-D4": 1.1, "LC-ωPBE-D3(BJ)": 1.1, "ωB97M-V in C-PCM": -0.8}}, {"celsius": 80, "barrier_by_ωB97M-V_kJ_per_mol": 77.4, "log10_of_the_rate_per_second_with_1_mol_per_L_of_etchant_with_its_parts_together": {"ωB97M-V": 1.4, "PBE0-D3(BJ)": 1.9, "r²SCAN-D4": 1.5, "LC-ωPBE-D3(BJ)": 1.5, "ωB97M-V in C-PCM": -0.2}}], "net_reaction": {"about": "That bond's reaction with the neutral reagent, between separate molecules in the continuum with no explicit water, each at 1 mol/L but for water, which is pure. Against eight measured equilibria, ωB97M-V's net reactions are 28 kJ/mol (109%) too favourable for the four in which HF replaces a borate's OH, and 6 (47%) off on average for the rest.", "smiles": "Br + [OH][GeH2][Se][GeH3] >> [GeH3][SeH] + [OH][GeH2][Br]", "free_energy_at_25_C_kJ_per_mol": {"ωB97M-V": -30.9, "PBE0-D3(BJ)": -27.8, "r²SCAN-D4": -29.7, "LC-ωPBE-D3(BJ)": -27.1, "CCSD(T)": -27.3, "ωB97M-V in C-PCM": -25.5}, "energy_without_thermal_terms_by_ωB97M-V_kJ_per_mol": -24.9}, "other_saddles_or_held_points": {"about": "These are the structures' own B3LYP-D4 energies, with no thermal terms, above the reactants' complex. None is on the paths above.", "list": [{"between": ["the products' complex", "an intermediate with the bond whole"], "is_a_saddle": false, "energy_kJ_per_mol": 84.8, "changing_bonds_ang": ["Ge–Br 4.00"]}, {"between": ["the reactants' complex", "an intermediate with the bond whole"], "is_a_saddle": true, "energy_kJ_per_mol": 88.7, "changing_bonds_ang": ["Se–H 3.23", "O–H 2.42"]}]}, "starts_in_the_search": 10071, "doubts": ["Some of these results are doubtful; see the notes after them."], "series": ["GeH₂(OH) bound to a chalcogen, in which what changes is the group that leaves", "GeH₂(OH)–SeGeH₃ with each etchant"], "structures_ang": {"the separate cluster": ["O 1.783 1.287 0.735", "Ge 0.086 1.585 0.146", "Se -1.373 -0.110 0.942", "Ge -0.635 -1.873 -0.509", "H 1.839 1.343 1.703", "H 0.239 1.525 -1.377", "H -0.419 2.917 0.719", "H -1.624 -3.022 -0.267", "H 0.798 -2.283 -0.131", "H -0.694 -1.369 -1.960"], "the reactants' complex": ["O 0.918 -1.584 -0.267", "Ge -0.500 -2.528 0.399", "Se -2.418 -1.135 0.574", "Ge -1.485 0.547 2.015", "Br 2.923 -0.178 1.869", "O -1.738 1.079 -1.914", "O 2.079 2.057 -0.366", "O 0.747 0.414 -1.831", "H 1.500 -1.215 0.448", "H -0.805 -3.593 -0.656", "H -0.057 -3.035 1.777", "H -0.818 -0.152 3.208", "H -2.695 1.388 2.447", "H -0.476 1.379 1.214", "H 0.769 -0.434 -1.238", "H -2.158 0.866 -2.763", "H -2.108 0.431 -1.275", "H 2.404 1.456 0.352", "H 2.880 2.401 -0.792", "H 1.268 1.123 -1.303", "H -0.230 0.711 -1.898"], "saddle 1": ["O -0.652 -1.686 1.201", "Ge -2.098 -1.075 0.261", "Se -0.816 1.535 1.986", "Ge -0.556 2.650 -0.065", "Br -2.623 -3.103 -0.885", "O 1.567 -1.527 -0.099", "O 0.881 -0.655 -2.431", "O 2.322 0.502 1.259", "H -0.415 -0.947 1.803", "H -1.716 -0.118 -0.859", "H -3.285 -0.802 1.176", "H -0.011 4.084 0.144", "H 0.439 1.906 -0.990", "H -1.901 2.760 -0.822", "H 1.452 0.842 1.589", "H 0.680 -1.711 0.375", "H 1.952 -0.722 0.422", "H 0.176 -1.210 -2.803", "H 0.464 0.211 -2.285", "H 1.318 -1.194 -1.034", "H 2.820 0.261 2.056"], "the products' complex": ["O 1.305 0.599 1.422", "Ge 0.099 1.315 2.534", "Se -2.670 -1.726 0.550", "Ge -2.413 -0.367 -1.412", "Br -1.450 2.520 1.198", "O 1.819 1.476 -1.128", "O 0.781 -1.856 0.487", "O 1.578 -1.112 -2.050", "H 1.668 1.271 -0.174", "H 0.824 2.368 3.367", "H -0.705 0.224 3.240", "H -3.497 0.722 -1.412", "H -1.009 0.247 -1.430", "H -2.612 -1.354 -2.572", "H 1.734 -0.166 -1.806", "H 1.068 -0.328 1.126", "H 2.709 1.858 -1.168", "H -0.194 -1.944 0.477", "H 1.034 -1.688 -0.454", "H 2.453 -1.461 -2.281", "H -2.523 -0.599 1.488"]}, "notes_on_the_results": {"doubts": ["For saddle 1: the surface is so flat that the vibrations don't confirm it as a saddle."]}, "run_times": ["search by a learned potential (OrbMol-v2) plus a model of solvation, 2 runs (11 to 21 atoms): 230 to 1,026 s each on 16 vCPUs (AMD EPYC).", "convergence of saddles, with the descents to their ends, by B3LYP-D4 in C-PCM water, in PySCF, 3 runs (21 atoms): 850 to 2,333 s each on 8 vCPUs (AMD EPYC, Intel Xeon).", "relaxation of the lowest candidates by B3LYP-D4 in C-PCM water, in PySCF, 2 runs (21 atoms): 420 to 447 s each on 8 vCPUs (AMD EPYC).", "vibrations by B3LYP-D4 in C-PCM water, in PySCF, 3 runs (21 atoms): 674 to 777 s each on 16 vCPUs (AMD EPYC).", "def2-TZVPD single points in PySCF, in four functionals in SMD water, and in ωB97M-V also in C-PCM and a vacuum, 10 runs (2 to 21 atoms): 16 to 683 s each on 4 vCPUs (AMD EPYC, Intel Xeon).", "search by a learned potential (OrbMol-v2) plus a model of solvation, 4 runs (2 to 10 atoms): 18 to 190 s each on 4 vCPUs (AMD EPYC).", "relaxation of the lowest candidates by B3LYP-D4 in C-PCM water, in PySCF, 5 runs (2 to 11 atoms): 14 to 201 s each on 4 vCPUs (AMD EPYC, Intel Xeon).", "vibrations by B3LYP-D4 in C-PCM water, in PySCF, 5 runs (2 to 11 atoms): 7 to 268 s each on 4 vCPUs (AMD EPYC, Intel Xeon)."]}